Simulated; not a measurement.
{"formula": "WTe2", "space_group": "Pmn2_1", "property": "a calculation that gave no result", "of": {"calculation": "the Boltzmann equation for a metal", "settings": {"spin-orbit": true, "functional": "PBEsol"}}, "method": {"name": "An attempt at harmonic phonons and their coupling to the electrons by linear response in PBEsol, with spin–orbit coupling, and then at the Boltzmann equation", "program": "dft"}, "caution": "The crystal's structure or ground state is in some doubt; see the notes after the results.", "structure": {"cell": {"a": 3.5, "b": 6.278, "c": 14.383}, "sites": [["W", "2a", 0, 0.0565, 0], ["W", "2a", 0, 0.5882, 0.4853], ["Te", "2a", 0, 0.1921, 0.3914], ["Te", "2a", 0, 0.3144, 0.8481], ["Te", "2a", 0, 0.6603, 0.0938], ["Te", "2a", 0, 0.8453, 0.6371]], "relaxed_in": "r²SCAN+rVV10", "starting_structure": "a calculated one from the Materials Project"}, "ground_state": {"method": "r²SCAN+rVV10", "program": "dft", "energy_above_hull_meV_per_atom": 0, "magnetic_order": "none"}, "notes_on_the_results": {"notes": ["It was stopped before it finished.", "The remaining notes are on the crystal's structure and ground state.", "The ground state's bands, in r²SCAN+rVV10, touch or overlap only slightly, and that functional can close a real gap."]}, "run_times": {"this_calculation": ["PBEsol single point (12 atoms, 30 k-points): 7 s on 4 vCPUs (AMD EPYC).", "PBEsol relaxation, 2 runs (12 atoms): 19 s (294 k-points, 4 steps) and 33 s (140 k-points, 10 steps) on 16 vCPUs (AMD EPYC).", "PBEsol+SOC DFPT electron–phonon coupling with its ground state, Boltzmann resistivity and Eliashberg equations, unfinished (12 atoms, 162 k-points, 6-point q-mesh): 20 h on 60 vCPUs (Intel Xeon).", "Together these used 1200 vCPU-hours."]}}